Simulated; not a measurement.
{"material": "amorphous Ti₅₀Hf₃₀La₂₀ oxide", "nominal_atomic_percent": {"Hf": 10.34, "La": 6.9, "O": 65.52, "Ti": 17.24}, "how_its_cells_were_made": "The learned potential PET-MAD-S 1.6 cooled 6 melts of about 98 atoms (starting temperature 4000 to 4400 K) at 88 to 96 K/ps, with its pressure corrected to DFT's, to 45% of their starting temperature, and then to 300 K in a few ps. VASP, in r²SCAN+rVV10 without spin, then relaxed each glass's atoms and volume at 0 K. Springs kept the hot anions from pairing. So fast a quench leaves more disorder than a real glass has, and the composition may really crystallise or unmix.", "cell": "Number 2 of 6. One cell's values scatter about the glass's.", "atoms_in_the_cell": {"Hf": 10, "La": 8, "O": 66, "Ti": 17}, "structure": {"method": "A learned potential's quench, last relaxed in r²SCAN+rVV10 by our DFT code.", "cubic_cell_side_angstrom": 10.912, "positions_angstrom": {"Hf": [[5.48, 2.52, 1.07], [8.26, 1.31, 10.01], [2.23, 4.08, 1.81], [4.64, 9.82, 2.79], [4.18, 7.74, 8.47], [1.5, 10.14, 2.9], [10.88, 6.65, 3.31], [2.16, 4.52, 9.35], [6.33, 10.55, 8.05], [0.96, 2.21, 7.14]], "La": [[7.61, 2.69, 5.95], [6.78, 5.01, 9.38], [0.85, 9.19, 8.8], [9.77, 10.71, 5.86], [10.44, 2.45, 3.43], [1.74, 6.16, 6.45], [9.61, 9.56, 0.98], [3.21, 10.43, 6.07]], "O": [[4.83, 0.93, 7.47], [0.41, 5.0, 10.23], [9.8, 2.61, 10.35], [5.91, 3.74, 7.26], [3.04, 10.21, 1.57], [2.59, 8.41, 7.31], [4.06, 7.68, 1.97], [2.85, 8.45, 10.09], [5.59, 6.36, 7.67], [5.36, 10.26, 4.72], [10.19, 2.14, 6.12], [0.37, 0.21, 4.17], [7.21, 10.51, 10.09], [1.84, 6.58, 4.05], [8.77, 6.66, 3.17], [7.42, 9.83, 6.39], [4.57, 1.1, 10.71], [6.61, 3.11, 2.66], [6.91, 2.67, 10.47], [0.39, 5.19, 2.05], [10.14, 0.14, 10.0], [3.54, 3.1, 8.51], [0.23, 8.54, 2.68], [3.1, 6.02, 8.53], [8.5, 4.64, 6.93], [8.85, 5.25, 10.58], [6.74, 5.01, 4.84], [4.86, 9.64, 9.29], [4.58, 6.96, 5.22], [7.68, 8.04, 0.7], [5.77, 0.64, 2.32], [1.21, 4.19, 7.54], [2.22, 0.15, 10.04], [5.23, 4.43, 0.37], [8.94, 3.87, 1.94], [5.06, 9.01, 6.92], [3.79, 4.53, 6.05], [3.1, 0.53, 3.78], [3.73, 5.35, 2.68], [8.4, 1.17, 4.22], [7.78, 1.16, 8.01], [2.81, 5.55, 0.33], [6.97, 8.59, 8.65], [5.35, 7.06, 10.33], [5.33, 9.48, 0.85], [0.53, 0.18, 1.37], [8.59, 6.63, 8.49], [9.79, 8.99, 7.41], [8.51, 0.88, 1.31], [8.06, 9.6, 2.86], [1.79, 3.28, 3.72], [7.65, 7.33, 5.83], [0.39, 6.84, 8.24], [0.98, 0.12, 7.15], [10.41, 6.3, 5.26], [3.0, 8.95, 3.93], [2.64, 2.03, 6.04], [5.97, 8.22, 3.53], [8.92, 4.11, 4.37], [10.42, 7.94, 10.45], [2.76, 3.08, 0.01], [3.82, 2.74, 2.31], [1.2, 2.19, 9.19], [6.52, 5.96, 2.09], [0.56, 2.79, 1.23], [4.99, 2.35, 5.06]], "Ti": [[3.58, 6.99, 3.61], [5.35, 5.44, 6.1], [6.11, 8.77, 5.42], [4.43, 6.07, 0.94], [4.39, 2.75, 6.8], [3.62, 9.93, 10.74], [7.34, 7.56, 2.48], [3.2, 1.78, 9.77], [0.4, 1.38, 10.75], [6.4, 8.76, 10.51], [7.55, 0.44, 2.76], [10.05, 4.16, 0.53], [8.65, 5.63, 5.52], [7.53, 4.57, 2.97], [3.38, 2.28, 4.06], [8.26, 8.06, 7.46], [10.16, 6.42, 9.55]]}}, "density": {"method": "The volume that VASP's r²SCAN+rVV10 gave after the learned potential's quench.", "known_error": "It was 4% from the measured density (root mean square) in 45 oxide glasses and dense films.", "g_per_cm3": 6.09}, "thermal_conductivity": {"method": "Calculated by the harmonic theory of Allen and Feldman, in r²SCAN+rVV10 without spin, by our plane-wave PAW DFT code. That relaxed the cell's atoms again at its volume, to 0.003 eV/Å, and found its force constants by perturbation theory, at 500 eV and Γ. They were interpolated to 4×4×4 wavevectors, with the long-ranged forces of the Born charges. A mode's diffusivity sums its couplings to the others by the heat flux, and we gave that sum's delta function a Gaussian's standard deviation of 1.1 meV, which is four spacings of the lower half of the modes. The modes have Bose–Einstein statistics, and the structure is frozen at every temperature. Anharmonicity, the long free paths of sound waves, any electrons' heat and a film's interfaces are left out.", "known_error": "It usually reads low, and it failed its check on films. For about 55 bulk oxide glasses at room temperature, it gave a median 0.8 of the measured value, and 0.65 to 1.1 for eight in ten. About a quarter of those were measured as diffusivities, which we multiplied by our own heat capacities. For 19 oxide and nitride films the median was 0.8 too, but that range was 0.5 to 1.6, and it predicted the changes between one laboratory's films no better than assuming none. In–Zn and In–Ga–Zn oxides read 0.45 to 0.75, and no oxide of Hf or Zr could be checked. Other temperatures are nearly unchecked, and the cold values can be much lower still, as Si₃N₄'s was at 100 K.", "at_300_k_w_per_m_k": 0.855, "along_x_y_and_z_at_300_k_w_per_m_k": [0.769, 0.907, 0.889], "by_temperature_w_per_m_k": {"100 K": 0.398, "150 K": 0.569, "200 K": 0.697, "250 K": 0.789, "300 K": 0.855, "400 K": 0.938, "500 K": 0.985, "600 K": 1.01}}, "dielectric_response": {"method": "Perturbation theory in r²SCAN+rVV10 by our DFT code, on a shifted 2×2×2 mesh, with the ions' part from the harmonic modes at Γ. One soft mode can dominate that part in a cell.", "known_error": "These weren't themselves checked against measurements. In 356 oxide cells both constants were a median 2% above those of a method in VASP, whose static constant erred by about 25% against measured oxides. That one was 1.6 to 1.8 times too high for five of nine films with much La or Zr, and only 0.4 to 0.6 of the four highest measured constants, those of Nb₂O₅, SrTa₂O₆, LaLuO₃ and a bismuth borate.", "electronic_dielectric_constant": 4.67, "static_dielectric_constant": 20.8, "mean_born_charges_e": {"Hf": 5.24, "La": 4.32, "O": -2.54, "Ti": 4.75}}, "run_times": ["r²SCAN+rVV10 relaxation, perturbation theory with a field and Allen–Feldman sums in our DFT code (101 atoms): 730 s on 16 vCPUs (AMD EPYC)."]}